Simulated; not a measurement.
{"formula": "Sn3BrF5", "space_group": "P2_1/c", "property": "orbital make-up of the electronic states", "method": {"name": "r²SCAN, with Löwdin's projections of the states", "program": "our DFT code", "known_error": "In our tests on 61 crystals, our DFT code and VASP agreed within 0.05 eV on a centre and 1 point on a share nine times in ten, but another choice of orbitals often changes a share by 10 to 60% of itself, and typically moves a centre by 0.1 eV, or by 0.3 for an early metal's d and 0.7 for a metal's p."}, "notes": ["Our DFT code projects the states on free atoms' orbitals, made orthogonal by Löwdin's method, and our own script averages over energy, so counts and shares are approximate.", "A shell's centre is the mean energy of the middle 80% of its filled states, over all its element's atoms, and its marks are the means around their 10% and 90% points. Its count includes its share of the bonds, so a formally empty shell has one too.", "What a shell has below the lowest energy that is counted, as in the 2s bands of N, O and F, is left out, so its count can be short.", "Energies are from the valence-band top, and states are counted down to −12 eV, or −17 for Sn 5s. A shell may have gaps between its marks, so its centre is a mean and needn't be a level. Weight in a distant band can pull a mark far out, and the centre too.", "The shares of the highest filled and the lowest empty state are means over any states that are degenerate with them. Those within 0.3 eV can differ, since a flatter band nearby can outweigh that state.", "The rest of the states lies in shells that aren't named, such as most elements' outer s, or in no orbital, as between the atoms.", "These states are calculated without spin–orbit coupling, which would split Br 4p and Sn 5p.", "The remaining notes are on the crystal's structure and ground state.", "The gap of a halide in r²SCAN is typically 25 to 35% too narrow, by our tests."], "structure": {"cell": {"a": 4.399, "b": 12.552, "c": 13.483, "beta": 109.01}, "sites": [["Sn", "4e", 0.0079, 0.1242, 0.1568], ["Sn", "4e", 0.4491, 0.1624, 0.8717], ["Sn", "4e", 0.5014, 0.6048, 0.8982], ["Br", "4e", 0.1424, 0.6167, 0.1238], ["F", "4e", 0.1021, 0.6219, 0.5123], ["F", "4e", 0.13, 0.163, 0.6551], ["F", "4e", 0.2838, 0.6082, 0.7273], ["F", "4e", 0.3671, 0.5053, 0.3783], ["F", "4e", 0.4181, 0.7211, 0.393]], "relaxed_in": "r²SCAN", "starting_structure": "a measured one from the Crystallography Open Database"}, "values": {"filled_shells": {"Sn 5s": {"electrons_per_atom": 1.8, "centre_eV": -3.73, "lower_mark_eV": -7.9, "upper_mark_eV": -0.4}, "Sn 5p": {"electrons_per_atom": 0.9, "centre_eV": -3.69, "lower_mark_eV": -5.8, "upper_mark_eV": -0.8}, "Br 4p": {"electrons_per_atom": 5.5, "centre_eV": -1.38, "lower_mark_eV": -3.0, "upper_mark_eV": -0.3}, "F 2p": {"electrons_per_atom": 5.6, "centre_eV": -4.65, "lower_mark_eV": -6.7, "upper_mark_eV": -3.2}}, "shares_within_0.3_eV_of_the_valence_band_top_percent": {"Br 4p": 48, "Sn 5s": 31, "F 2p": 13, "Sn 5p": 7, "the rest": 1}, "shares_within_0.3_eV_of_the_conduction_band_bottom_percent": {"Sn 5p": 79, "F 2p": 7, "Sn 5s": 1, "Br 4p": 1, "the rest": 12}, "shares_of_the_highest_filled_state_percent": {"Br 4p": 52, "Sn 5s": 30, "F 2p": 12, "Sn 5p": 4, "the rest": 1}, "shares_of_the_lowest_empty_state_percent": {"Sn 5p": 78, "F 2p": 7, "Sn 5s": 1, "the rest": 13}}, "ground_state": {"method": "r²SCAN", "program": "our DFT code", "energy_above_hull_meV_per_atom": 9, "magnetic_order": "none"}, "run_times": {"this_property": ["Our DFT code, r²SCAN single point with density of states (36 atoms, 54 k-points, 325-point k-mesh for the density of states): 2.1 min on 16 vCPUs (AMD EPYC)."]}}